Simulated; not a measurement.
{"formula": "ZrZnAl", "space_group": "Imma", "property": "orbital make-up of the electronic states", "method": {"name": "r²SCAN, with Löwdin's projections of the states", "program": "our DFT code", "known_error": "In our tests on 61 crystals, our DFT code and VASP agreed within 0.05 eV on a centre and 1 point on a share nine times in ten, but another choice of orbitals often changes a share by 10 to 60% of itself, and typically moves a centre by 0.1 eV, or by 0.3 for an early metal's d and 0.7 for a metal's p."}, "notes": ["Our DFT code projects the states on free atoms' orbitals, made orthogonal by Löwdin's method, and our own script averages over energy, so counts and shares are approximate.", "A shell's centre is the mean energy of the middle 80% of its filled states, over all its element's atoms, and its marks are the means around their 10% and 90% points. Its count includes its share of the bonds, so a formally empty shell has one too.", "In our tests against measurement (in arXiv:1505.05245 and arXiv:2007.11150), r²SCAN put the d states of Zn and Cd 1.6 to 3.2 eV too high.", "Energies are from the Fermi level, and states are counted down to −17 eV. A shell may have gaps between its marks, so its centre is a mean and needn't be a level. Weight in a distant band can pull a mark far out, and the centre too.", "Densities of states are of both spins, and are converged to about 5%, except beside narrow peaks and in dips. Those at the Fermi level are averaged over about 0.1 eV, so beside a steep edge they take in its tail.", "The rest of the states lies in shells that aren't named, such as most elements' outer s, or in no orbital, as between the atoms. Most metals' empty p shells aren't projected on, so their neighbours' counts and shares take in part of that weight."], "caution": "The crystal's structure or ground state is in some doubt; see the notes after the results.", "structure": {"cell": {"a": 5.199, "b": 5.308, "c": 7.405}, "sites": [["Zr", "4e", 0, 0.25, 0.6277], ["Zn", "4c", 0.25, 0.25, 0.25], ["Al", "4a", 0, 0, 0]], "relaxed_in": "r²SCAN", "starting_structure": "a guess, made by putting other elements into another crystal's structure, and relaxing or resizing it with learned potentials"}, "values": {"filled_shells": {"Zr 4d": {"electrons_per_atom": 3.3, "centre_eV": -1.54, "lower_mark_eV": -4.8, "upper_mark_eV": -0.3}, "Zn 3d": {"electrons_per_atom": 9.9, "centre_eV": -7.44, "lower_mark_eV": -7.9, "upper_mark_eV": -7.1}, "Al 3p": {"electrons_per_atom": 2.8, "centre_eV": -3.21, "lower_mark_eV": -7.3, "upper_mark_eV": -0.8}}, "states_at_the_fermi_level_per_eV_per_atom": 0.48, "mean_states_per_eV_per_atom_in_ranges_from_the_fermi_level": {"−1.5 to 0 eV": 0.66, "−0.3 to 0 eV": 0.56, "0 to 0.3 eV": 0.44, "0 to 1.5 eV": 0.35}, "shares_at_the_fermi_level_percent": {"Zr 4d": 70, "Al 3p": 14, "Zn 3d": 1, "the rest": 15}, "states_at_the_fermi_level_per_eV_per_atom_of_its_element": {"Zr 4d": 0.99, "Zn 3d": 0.016, "Al 3p": 0.2}}, "ground_state": {"method": "r²SCAN", "program": "our DFT code", "energy_above_hull_meV_per_atom": 0, "magnetic_order": "antiferromagnetic", "kind_of_order_is_decided_in_this_method": false}, "notes_on_the_results": {"notes": ["Within 1.5 eV of the Fermi level the density of states, per eV and atom and averaged over about 0.1 eV, is highest (0.88) at −0.70 eV. It stays above half of that from −2.33 to +0.08 eV, which reaches beyond those 1.5 eV. Within 1.5 eV of the Fermi level it is lowest (0.11) at +0.80 eV.", "The remaining notes are on the crystal's structure and ground state.", "The magnetic order is undecided, since the lowest states are too close to rank with confidence. DFT often gives a metal weak moments that the real one lacks, so this one's may not be real.", "In its magnetic order, a distortion strains the crystal by up to 0.3% and shifts atoms by up to 0.01 Å, which is averaged out in the structure that is given."]}, "run_times": {"this_property": ["Our DFT code, r²SCAN single point with density of states (12 atoms, 256 k-points, 1,800-point k-mesh for the density of states, spin-polarised): 59 s on 16 vCPUs (AMD EPYC)."]}}